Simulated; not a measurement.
{"formula": "YCu", "space_group": "Pm-3m", "property": "relaxed structure and ground state", "method": {"name": "LDA", "program": "dft", "in_general": "The crystal is relaxed with density functional theory in a plane-wave PAW code, using LDA, the local density approximation, with spin. DFT starts from a learned potential's guess (PET-MAD or PET-OMat) where that lies near the starting structure, and from the starting structure too where the guess goes far. A few collinear magnetic orders are tried wherever a moment survives, and the relaxation keeps the starting symmetry unless such an order lowers it. All this is at 0 K, for perfectly ordered crystals, without zero-point energy, spin–orbit coupling, a Hubbard U or long-range dispersion forces.", "caveats": ["Its PAW files were made for PBE, and in tests two programs' LDA formation energies typically differed by 0.01 eV per atom, and by 0.02 in oxides."]}, "values": {"volume_Å3_per_atom": 19.34, "density_g_per_cm3": 6.55, "formation_energy_eV_per_atom": -0.226, "band_gap_eV": 0.0, "magnetic_order": "none"}, "structure": {"cell": {"a": 3.382}, "sites": [["Y", "1a", 0, 0, 0], ["Cu", "1b", 0.5, 0.5, 0.5]], "relaxed_in": "LDA", "starting_structure": "a calculated one from the Materials Project", "before_relaxation": {"space_group": "Pm-3m", "cell": {"a": 3.458}, "sites": [["Y", "1a", 0, 0, 0], ["Cu", "1b", 0.5, 0.5, 0.5]]}}, "notes_on_the_results": {"notes": ["Relaxed YCu: space group Pm-3m, 2 atoms in the primitive cell, 19.34 Å³ per atom, 6.55 g/cm³", "Neighbours: Y has 8 Cu at 2.93 Å and 6 Y at 3.38 Å. Cu has 8 Y at 2.93 Å and 6 Cu at 3.38 Å.", "Formation energy: −0.226 eV per atom, from hcp Y (space group P6_3/mmc) and fcc Cu (space group Fm-3m).", "Magnetism: no moments. No lower state came from starting with parallel or opposed spins.", "Band gap (LDA): none, so it is a metal. The density of states at the Fermi level, averaged over about 0.1 eV, is 0.54 per eV per atom."]}, "run_times": {"this_calculation": ["LDA single point, 10 runs: from 3 s (2 atoms, 1,458 k-points, light settings) to 18 s (4 atoms, 1,024 k-points, spin-polarised, light settings) on 4 vCPUs, summing to 84 s.", "LDA relaxation, 2 runs (2 atoms): 7 s (5,488 k-points, 4 steps) and 8 s (2,916 k-points, 5 steps) on 4 vCPUs (AMD EPYC).", "LDA single point with band energies (2 atoms, 1,024 k-points, bands at 190 k-points): 5 s on 4 vCPUs (AMD EPYC).", "Together these used 6.9 vCPU-minutes."]}}